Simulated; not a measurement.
{"material": "amorphous Hf₀.₇Al₀.₃O₁.₃₅N₀.₃₄ on Si", "family": "amorphous insulators on silicon, germanium and other cubic channels", "design": {"channel": "Si", "host": "Hf", "guest": "Al", "share": 0.3, "nitrogen": 0.2}, "what": "one periodic stack of amorphous Hf₀.₇Al₀.₃O₁.₃₅N₀.₃₄ and Si(001), with two interfaces", "formula": "Al13Hf30N17O70Si88", "method": "A stack is periodic, with two abrupt interfaces on Si(001), and has no native oxide, interlayer, hydrogen or fixed charge. The insulator has just enough extra anions to take the electrons of the faces' cut bonds. The insulator was melted and quenched between the faces by the learned potential PET-MAD, with every mass set to 25 u, under restraints that keep the channel whole, its back bonds free of anions, the anions apart and the film unpolarised. Then r²SCAN relaxed it for up to about eight steps at one k-point, with the channel's inner planes held, and lined up the two sides by the potentials at their atoms. The insulator's edges are medians over 6 cells of the glass alone, which PET-MAD quenched and r²SCAN relaxed. They are from PBE0 with 1/ε∞ of exact exchange, in one snapshot of PET-MAD's zero-point and 300 K vibrations. The channel's edges are HSE06's at r²SCAN's lattice, with the valence edge raised as spin–orbit coupling raises r²SCAN's. The code is our DFT code, but for the channel's lattice and spin–orbit shift and the glass's ε∞, which are VASP's.", "check_against_measurements": {"summary": "This method failed its check, against internal photoemission from one group on 12 channels and photoemission from seven groups on silicon. Between channels, a change in the insulator's conduction edge over the channel's valence edge was 0.68 eV off (root mean square), where 0.5 was allowed and predicting no change gives 0.70. A change of insulator was 0.69 eV off for electrons, against 0.64, and 0.87 for holes, against 0.92. Without silica, both were about twice as far off as predicting no change. Against internal photoemission, the conduction edges of insulators other than silica lay 0.5 eV too low on silicon, on average, and 0.5 eV too high on germanium. Barriers for holes were 0.7 eV too high on average, and Al₂O₃'s and HfO₂'s on silicon 0.9 to 2.3 eV too high. Nine of the alloy channels weren't compared, SiGe among them. The channel's gap, which the barrier for electrons subtracts, is unchecked, as are the density, the permittivity and the bonds.", "properties": {}}, "caveats": ["The potential feels no long-range field, and it sets where the ions near the interface end up, and so the interface's dipole. Melting eight pairs again in r²SCAN moved their mean barriers by up to 0.7 eV, and the standard errors leave that out.", "A stack has a gap if r²SCAN gives it over 0.3 eV at its one k-point. The others are averaged in, and the mean is unsound if they are the majority.", "By our own rule, a cell is partly crystallised if its cations' strongest Bragg peak is over half a perfect crystal's. Glassy ones have 0.15 to 0.4 of it, and some lie between.", "The hybrid's gaps of these glasses can miss those of real films by about 2 eV either way. Silica's is 9.9 eV against a measured 8.9 (Afanas'ev and Stesmans, 2000)."], "against_photoemission": "This very pair wasn't compared. In the check's Al₂Hf₂O₇ on Si, the insulator's conduction edge over the channel's valence edge is 0.76 eV below one group's measured value, and the barrier for holes is 1.77 eV above one group's measured value. Nitrogen moves the valence edge, and this design may miss by another amount.", "this_stack": {"electron_barrier_ev": 1.515, "hole_barrier_ev": 2.271, "r2scan_gap_at_one_k_point_ev": 1.25}, "mean_of_all_stacks": {"electron_barrier_ev": 1.181, "hole_barrier_ev": 2.602, "percent_with_a_gap": 80.0}, "partly_crystallised": false, "strongest_bragg_peak_of_the_cations": 0.197, "mean_atom_of_the_channel_faces": {"bonds_to_insulator_anions": 2.0, "bonds_to_insulator_cations": 0.125, "bonds_along_the_face": 0.0, "share_with_under_four_bonds": 0.0}, "largest_force_left_ev_angstrom": 0.086, "quench_ps": 13.8, "structure_from_learned_potential": {"lattice_angstrom": [[10.88, 0.0, 0.0], [0.0, 10.88, 0.0], [0.0, 0.0, 29.854]], "sites_fractional": [["Si", 0.9907, 0.9847, 0.4633], ["Si", 0.2734, 0.2821, 0.4529], ["Si", 0.9754, 0.4972, 0.4547], ["Si", 0.2866, 0.7546, 0.4565], ["Si", 0.4822, 0.9791, 0.4676], ["Si", 0.7854, 0.2733, 0.4518], ["Si", 0.4838, 0.4818, 0.4503], ["Si", 0.7835, 0.7942, 0.445], ["Si", 0.1248, 0.3872, 0.4107], ["Si", 0.38, 0.1226, 0.4159], ["Si", 0.1332, 0.8745, 0.4171], ["Si", 0.3833, 0.6257, 0.4053], ["Si", 0.6321, 0.373, 0.4095], ["Si", 0.89, 0.1228, 0.411], ["Si", 0.6228, 0.8963, 0.411], ["Si", 0.8738, 0.6304, 0.4051], ["Si", 0.0071, 0.2529, 0.365], ["Si", 0.2528, 0.0009, 0.3679], ["Si", 0.0091, 0.7553, 0.3654], ["Si", 0.2499, 0.5036, 0.3631], ["Si", 0.5011, 0.2462, 0.3664], ["Si", 0.7544, 0.0092, 0.3646], ["Si", 0.5094, 0.7579, 0.3642], ["Si", 0.7483, 0.502, 0.3628], ["Si", 0.125, 0.125, 0.3189], ["Si", 0.375, 0.375, 0.3189], ["Si", 0.125, 0.625, 0.3189], ["Si", 0.375, 0.875, 0.3189], ["Si", 0.625, 0.125, 0.3189], ["Si", 0.875, 0.375, 0.3189], ["Si", 0.625, 0.625, 0.3189], ["Si", 0.875, 0.875, 0.3189], ["Si", 0.0, 0.0, 0.2733], ["Si", 0.25, 0.25, 0.2733], ["Si", 0.0, 0.5, 0.2733], ["Si", 0.25, 0.75, 0.2733], ["Si", 0.5, 0.0, 0.2733], ["Si", 0.75, 0.25, 0.2733], ["Si", 0.5, 0.5, 0.2733], ["Si", 0.75, 0.75, 0.2733], ["Si", 0.125, 0.375, 0.2278], ["Si", 0.375, 0.125, 0.2278], ["Si", 0.125, 0.875, 0.2278], ["Si", 0.375, 0.625, 0.2278], ["Si", 0.625, 0.375, 0.2278], ["Si", 0.875, 0.125, 0.2278], ["Si", 0.625, 0.875, 0.2278], ["Si", 0.875, 0.625, 0.2278], ["Si", 0.0, 0.25, 0.1822], ["Si", 0.25, 0.0, 0.1822], ["Si", 0.0, 0.75, 0.1822], ["Si", 0.25, 0.5, 0.1822], ["Si", 0.5, 0.25, 0.1822], ["Si", 0.75, 0.0, 0.1822], ["Si", 0.5, 0.75, 0.1822], ["Si", 0.75, 0.5, 0.1822], ["Si", 0.125, 0.125, 0.1367], ["Si", 0.375, 0.375, 0.1367], ["Si", 0.125, 0.625, 0.1367], ["Si", 0.375, 0.875, 0.1367], ["Si", 0.625, 0.125, 0.1367], ["Si", 0.875, 0.375, 0.1367], ["Si", 0.625, 0.625, 0.1367], ["Si", 0.875, 0.875, 0.1367], ["Si", 0.9908, 0.0048, 0.0896], ["Si", 0.2526, 0.2477, 0.0898], ["Si", 0.0011, 0.4938, 0.0911], ["Si", 0.2476, 0.7505, 0.089], ["Si", 0.4986, 0.9963, 0.0919], ["Si", 0.7494, 0.2515, 0.0888], ["Si", 0.491, 0.5015, 0.0902], ["Si", 0.7488, 0.7504, 0.0905], ["Si", 0.1246, 0.369, 0.0437], ["Si", 0.3676, 0.1072, 0.0457], ["Si", 0.1023, 0.8638, 0.046], ["Si", 0.3656, 0.6205, 0.0403], ["Si", 0.6029, 0.3635, 0.0461], ["Si", 0.8735, 0.1306, 0.0391], ["Si", 0.6189, 0.8741, 0.0448], ["Si", 0.8642, 0.6094, 0.0476], ["Si", 0.0325, 0.228, 0.9928], ["Si", 0.2121, 0.9994, 0.0029], ["Si", 0.9994, 0.7141, 0.001], ["Si", 0.2145, 0.5154, 0.9945], ["Si", 0.4994, 0.2193, 0.9974], ["Si", 0.7176, 0.0223, 0.9995], ["Si", 0.515, 0.7261, 0.998], ["Si", 0.7128, 0.5048, 0.0048], ["N", 0.0117, 0.3104, 0.8356], ["N", 0.6092, 0.1224, 0.9753], ["Al", 0.37, 0.8741, 0.917], ["O", 0.8064, 0.3625, 0.6497], ["Hf", 0.9746, 0.0087, 0.6815], ["Al", 0.1602, 0.2161, 0.8296], ["O", 0.8834, 0.3999, 0.7343], ["N", 0.7599, 0.9497, 0.951], ["O", 0.9457, 0.5479, 0.606], ["N", 0.1845, 0.485, 0.5778], ["Hf", 0.7878, 0.4261, 0.5896], ["Hf", 0.9829, 0.634, 0.8444], ["N", 0.0648, 0.9261, 0.7326], ["Hf", 0.9018, 0.1468, 0.8383], ["Hf", 0.2877, 0.1451, 0.9303], ["O", 0.5603, 0.2649, 0.7731], ["Hf", 0.0316, 0.9196, 0.7992], ["Hf", 0.7846, 0.7913, 0.9199], ["N", 0.3731, 0.8126, 0.8564], ["Hf", 0.8457, 0.5957, 0.7321], ["O", 0.0052, 0.3052, 0.9464], ["Hf", 0.2714, 0.1105, 0.6298], ["Hf", 0.2926, 0.3373, 0.5555], ["N", 0.0812, 0.0666, 0.833], ["Hf", 0.4749, 0.9764, 0.8326], ["Hf", 0.7334, 0.8396, 0.8124], ["O", 0.8562, 0.9791, 0.8076], ["N", 0.5323, 0.0145, 0.5202], ["O", 0.4144, 0.4841, 0.5724], ["Hf", 0.9372, 0.7114, 0.6371], ["Al", 0.0517, 0.4167, 0.6069], ["O", 0.5821, 0.1262, 0.846], ["O", 0.3148, 0.703, 0.5885], ["O", 0.3923, 0.5711, 0.8704], ["O", 0.5806, 0.9045, 0.7837], ["O", 0.8369, 0.0826, 0.5744], ["O", 0.5252, 0.7321, 0.5476], ["Hf", 0.3903, 0.2143, 0.7441], ["Al", 0.3037, 0.5641, 0.6212], ["O", 0.2354, 0.4703, 0.9422], ["O", 0.0794, 0.7515, 0.561], ["N", 0.0134, 0.584, 0.4994], ["Al", 0.2004, 0.823, 0.5969], ["O", 0.9182, 0.5392, 0.7954], ["Hf", 0.16, 0.7686, 0.7083], ["O", 0.6389, 0.517, 0.6162], ["O", 0.9497, 0.3229, 0.571], ["O", 0.624, 0.0049, 0.6017], ["N", 0.1419, 0.1224, 0.9764], ["O", 0.423, 0.026, 0.9012], ["O", 0.6187, 0.6749, 0.8165], ["O", 0.7947, 0.1578, 0.891], ["O", 0.6246, 0.624, 0.9888], ["O", 0.5195, 0.5547, 0.4972], ["O", 0.1734, 0.2271, 0.5865], ["Hf", 0.0052, 0.1448, 0.567], ["Hf", 0.274, 0.658, 0.8237], ["Al", 0.7278, 0.8872, 0.62], ["O", 0.6437, 0.2971, 0.5795], ["O", 0.8167, 0.2122, 0.7827], ["O", 0.6586, 0.5528, 0.7303], ["Hf", 0.6955, 0.2011, 0.7255], ["O", 0.5366, 0.7499, 0.7216], ["Al", 0.8866, 0.3723, 0.7948], ["O", 0.6872, 0.6298, 0.9039], ["O", 0.3105, 0.3502, 0.7116], ["O", 0.754, 0.3784, 0.8322], ["O", 0.8802, 0.3827, 0.4673], ["O", 0.4125, 0.5748, 0.7764], ["Al", 0.5577, 0.6362, 0.7644], ["O", 0.0972, 0.8219, 0.6438], ["O", 0.3825, 0.8623, 0.4739], ["Hf", 0.4707, 0.9312, 0.7236], ["O", 0.7825, 0.6592, 0.6688], ["N", 0.3092, 0.9555, 0.5947], ["O", 0.2743, 0.6603, 0.5037], ["O", 0.2215, 0.2503, 0.5024], ["Al", 0.6387, 0.6363, 0.5233], ["O", 0.8465, 0.8984, 0.6597], ["Hf", 0.0755, 0.3962, 0.8955], ["O", 0.3596, 0.0967, 0.6891], ["Hf", 0.8981, 0.7189, 0.5267], ["O", 0.3942, 0.2484, 0.6049], ["N", 0.6315, 0.8779, 0.8745], ["O", 0.2134, 0.6063, 0.669], ["Hf", 0.382, 0.397, 0.9023], ["N", 0.5593, 0.3748, 0.8806], ["O", 0.149, 0.5476, 0.8551], ["Al", 0.4035, 0.6257, 0.5415], ["O", 0.8254, 0.7915, 0.5849], ["O", 0.7712, 0.5665, 0.5421], ["O", 0.2053, 0.6457, 0.7581], ["O", 0.2709, 0.2421, 0.7899], ["O", 0.0746, 0.0667, 0.6289], ["O", 0.9327, 0.7479, 0.9542], ["Hf", 0.5966, 0.6434, 0.6667], ["N", 0.4057, 0.2702, 0.9545], ["Hf", 0.318, 0.5244, 0.7177], ["Hf", 0.6502, 0.0617, 0.9104], ["O", 0.0327, 0.0589, 0.5088], ["O", 0.1112, 0.7676, 0.8259], ["O", 0.617, 0.048, 0.7126], ["O", 0.8722, 0.7791, 0.8606], ["O", 0.3811, 0.3838, 0.4712], ["O", 0.7226, 0.7319, 0.4902], ["O", 0.9235, 0.5123, 0.8903], ["O", 0.5883, 0.8008, 0.6304], ["O", 0.3215, 0.8445, 0.7006], ["Hf", 0.523, 0.3733, 0.6314], ["N", 0.4366, 0.53, 0.6623], ["O", 0.112, 0.6232, 0.9866], ["O", 0.73, 0.2061, 0.4953], ["O", 0.7579, 0.4305, 0.9608], ["N", 0.2407, 0.2734, 0.8828], ["O", 0.3921, 0.0293, 0.7745], ["Hf", 0.4846, 0.9014, 0.5755], ["O", 0.2665, 0.935, 0.9554], ["O", 0.8312, 0.7501, 0.7675], ["N", 0.8992, 0.8619, 0.4771], ["O", 0.8789, 0.1622, 0.6962], ["O", 0.4698, 0.766, 0.945], ["O", 0.9938, 0.6635, 0.6997], ["Al", 0.6119, 0.2846, 0.8307], ["Hf", 0.7281, 0.4504, 0.8963], ["Hf", 0.5297, 0.6981, 0.8752], ["O", 0.0627, 0.3498, 0.6592], ["Al", 0.9254, 0.3207, 0.6849], ["O", 0.5753, 0.2856, 0.6849], ["Hf", 0.6718, 0.131, 0.5515], ["Al", 0.1396, 0.6095, 0.537]]}, "structure_after_r2scan": {"lattice_angstrom": [[10.88, 0.0, 0.0], [0.0, 10.88, 0.0], [0.0, 0.0, 29.854]], "sites_fractional": [["Si", 0.99, 0.9796, 0.4629], ["Si", 0.2697, 0.2812, 0.4537], ["Si", 0.9749, 0.4967, 0.4562], ["Si", 0.2905, 0.7569, 0.4566], ["Si", 0.4862, 0.9792, 0.4685], ["Si", 0.7841, 0.2736, 0.4524], ["Si", 0.4818, 0.4808, 0.4521], ["Si", 0.784, 0.7867, 0.4466], ["Si", 0.1243, 0.3881, 0.4113], ["Si", 0.3801, 0.123, 0.4173], ["Si", 0.1339, 0.8727, 0.4172], ["Si", 0.3833, 0.6239, 0.4059], ["Si", 0.6309, 0.3736, 0.4106], ["Si", 0.888, 0.1214, 0.4119], ["Si", 0.6245, 0.8921, 0.4127], ["Si", 0.8758, 0.6288, 0.4052], ["Si", 0.0059, 0.252, 0.3653], ["Si", 0.2533, 0.0007, 0.368], ["Si", 0.0094, 0.7545, 0.3651], ["Si", 0.2496, 0.503, 0.3631], ["Si", 0.5005, 0.2466, 0.3666], ["Si", 0.7533, 0.0074, 0.365], ["Si", 0.5095, 0.7569, 0.3645], ["Si", 0.748, 0.5019, 0.3631], ["Si", 0.125, 0.125, 0.3189], ["Si", 0.375, 0.375, 0.3189], ["Si", 0.125, 0.625, 0.3189], ["Si", 0.375, 0.875, 0.3189], ["Si", 0.625, 0.125, 0.3189], ["Si", 0.875, 0.375, 0.3189], ["Si", 0.625, 0.625, 0.3189], ["Si", 0.875, 0.875, 0.3189], ["Si", 0.0, 0.0, 0.2733], ["Si", 0.25, 0.25, 0.2733], ["Si", 0.0, 0.5, 0.2733], ["Si", 0.25, 0.75, 0.2733], ["Si", 0.5, 0.0, 0.2733], ["Si", 0.75, 0.25, 0.2733], ["Si", 0.5, 0.5, 0.2733], ["Si", 0.75, 0.75, 0.2733], ["Si", 0.125, 0.375, 0.2278], ["Si", 0.375, 0.125, 0.2278], ["Si", 0.125, 0.875, 0.2278], ["Si", 0.375, 0.625, 0.2278], ["Si", 0.625, 0.375, 0.2278], ["Si", 0.875, 0.125, 0.2278], ["Si", 0.625, 0.875, 0.2278], ["Si", 0.875, 0.625, 0.2278], ["Si", 0.0, 0.25, 0.1822], ["Si", 0.25, 0.0, 0.1822], ["Si", 0.0, 0.75, 0.1822], ["Si", 0.25, 0.5, 0.1822], ["Si", 0.5, 0.25, 0.1822], ["Si", 0.75, 0.0, 0.1822], ["Si", 0.5, 0.75, 0.1822], ["Si", 0.75, 0.5, 0.1822], ["Si", 0.125, 0.125, 0.1367], ["Si", 0.375, 0.375, 0.1367], ["Si", 0.125, 0.625, 0.1367], ["Si", 0.375, 0.875, 0.1367], ["Si", 0.625, 0.125, 0.1367], ["Si", 0.875, 0.375, 0.1367], ["Si", 0.625, 0.625, 0.1367], ["Si", 0.875, 0.875, 0.1367], ["Si", 0.9919, 0.0063, 0.0898], ["Si", 0.2522, 0.2484, 0.0898], ["Si", 0.0024, 0.4935, 0.0914], ["Si", 0.2498, 0.7505, 0.0894], ["Si", 0.497, 0.9986, 0.0924], ["Si", 0.751, 0.2516, 0.0886], ["Si", 0.4927, 0.5022, 0.0907], ["Si", 0.7488, 0.7504, 0.091], ["Si", 0.1275, 0.3721, 0.0433], ["Si", 0.3703, 0.1125, 0.0449], ["Si", 0.109, 0.8689, 0.0469], ["Si", 0.3707, 0.6232, 0.0404], ["Si", 0.6056, 0.3669, 0.0463], ["Si", 0.878, 0.1334, 0.0382], ["Si", 0.62, 0.8778, 0.0463], ["Si", 0.867, 0.6107, 0.0484], ["Si", 0.0372, 0.2353, 0.9914], ["Si", 0.2166, 0.0047, 0.0022], ["Si", 0.0066, 0.7169, 0.0047], ["Si", 0.2206, 0.5186, 0.9952], ["Si", 0.5046, 0.224, 0.9967], ["Si", 0.7184, 0.0249, 0.0015], ["Si", 0.5201, 0.7325, 0.9987], ["Si", 0.7156, 0.5089, 0.0049], ["N", 0.0222, 0.3157, 0.834], ["N", 0.6158, 0.1275, 0.9764], ["Al", 0.3782, 0.8825, 0.9162], ["O", 0.7998, 0.3443, 0.663], ["Hf", 0.9917, 0.0102, 0.6781], ["Al", 0.165, 0.2145, 0.8291], ["O", 0.9312, 0.4214, 0.7355], ["N", 0.7507, 0.9419, 0.9545], ["O", 0.9552, 0.5387, 0.6145], ["N", 0.1931, 0.4957, 0.5783], ["Hf", 0.8, 0.4237, 0.5991], ["Hf", 0.9789, 0.6482, 0.8418], ["N", 0.0813, 0.9369, 0.7313], ["Hf", 0.898, 0.1543, 0.8354], ["Hf", 0.2947, 0.1502, 0.9296], ["O", 0.5727, 0.2671, 0.7709], ["Hf", 0.0299, 0.9227, 0.7962], ["Hf", 0.7894, 0.7859, 0.9254], ["N", 0.3812, 0.821, 0.8559], ["Hf", 0.8679, 0.6025, 0.7364], ["O", 0.0103, 0.314, 0.9453], ["Hf", 0.2729, 0.1247, 0.6253], ["Hf", 0.2995, 0.3501, 0.5518], ["N", 0.0744, 0.0711, 0.8314], ["Hf", 0.4866, 0.9806, 0.8299], ["Hf", 0.7451, 0.8433, 0.8169], ["O", 0.8533, 0.989, 0.8047], ["N", 0.5386, 0.0124, 0.5213], ["O", 0.4227, 0.4939, 0.5738], ["Hf", 0.9511, 0.7107, 0.6403], ["Al", 0.069, 0.4069, 0.6062], ["O", 0.5908, 0.1295, 0.8461], ["O", 0.325, 0.7148, 0.5888], ["O", 0.3904, 0.582, 0.8733], ["O", 0.6009, 0.9048, 0.7826], ["O", 0.8463, 0.0886, 0.5722], ["O", 0.5393, 0.7304, 0.5507], ["Hf", 0.3962, 0.2188, 0.7419], ["Al", 0.3123, 0.5747, 0.6218], ["O", 0.2439, 0.4779, 0.9427], ["O", 0.0835, 0.7529, 0.5627], ["N", 0.0133, 0.5826, 0.5017], ["Al", 0.2067, 0.8337, 0.5957], ["O", 0.8868, 0.536, 0.8022], ["Hf", 0.1825, 0.7878, 0.7066], ["O", 0.6513, 0.5125, 0.624], ["O", 0.9498, 0.3247, 0.5736], ["O", 0.6358, 0.9977, 0.6012], ["N", 0.1481, 0.1295, 0.9768], ["O", 0.4315, 0.0326, 0.9003], ["O", 0.6336, 0.6769, 0.8186], ["O", 0.8098, 0.1338, 0.8921], ["O", 0.6339, 0.6338, 0.9893], ["O", 0.5212, 0.5564, 0.4983], ["O", 0.172, 0.2531, 0.5858], ["Hf", 0.0132, 0.1494, 0.5635], ["Hf", 0.2763, 0.6703, 0.8254], ["Al", 0.7352, 0.8825, 0.6238], ["O", 0.657, 0.2959, 0.5848], ["O", 0.8264, 0.2286, 0.7739], ["O", 0.6787, 0.5538, 0.7351], ["Hf", 0.7042, 0.2159, 0.7181], ["O", 0.5398, 0.7379, 0.7268], ["Al", 0.8969, 0.3743, 0.7941], ["O", 0.6886, 0.6315, 0.905], ["O", 0.3048, 0.3679, 0.7227], ["O", 0.7742, 0.3432, 0.8391], ["O", 0.8807, 0.3814, 0.4689], ["O", 0.4205, 0.5714, 0.7805], ["Al", 0.568, 0.6255, 0.7691], ["O", 0.1055, 0.8348, 0.6435], ["O", 0.3866, 0.8615, 0.4762], ["Hf", 0.5026, 0.9252, 0.7218], ["O", 0.7963, 0.6625, 0.6737], ["N", 0.317, 0.965, 0.5927], ["O", 0.2777, 0.6644, 0.5043], ["O", 0.2138, 0.2519, 0.503], ["Al", 0.6457, 0.625, 0.5268], ["O", 0.8577, 0.8996, 0.6616], ["Hf", 0.078, 0.4054, 0.8927], ["O", 0.3409, 0.1262, 0.6853], ["Hf", 0.8996, 0.718, 0.5291], ["O", 0.3994, 0.2548, 0.5985], ["N", 0.6354, 0.881, 0.8735], ["O", 0.2229, 0.6207, 0.6691], ["Hf", 0.3865, 0.4022, 0.901], ["N", 0.5638, 0.3899, 0.8755], ["O", 0.1458, 0.5564, 0.8526], ["Al", 0.4094, 0.6343, 0.5419], ["O", 0.831, 0.7856, 0.5885], ["O", 0.7745, 0.5572, 0.5496], ["O", 0.2252, 0.6721, 0.7582], ["O", 0.2878, 0.2209, 0.7929], ["O", 0.0823, 0.0719, 0.6225], ["O", 0.9388, 0.754, 0.9585], ["Hf", 0.6091, 0.6397, 0.6719], ["N", 0.4148, 0.2764, 0.9528], ["Hf", 0.327, 0.5385, 0.7199], ["Hf", 0.6555, 0.0591, 0.9111], ["O", 0.0384, 0.0535, 0.5075], ["O", 0.1164, 0.7786, 0.8272], ["O", 0.6316, 0.0551, 0.7066], ["O", 0.8791, 0.7901, 0.8673], ["O", 0.3772, 0.3846, 0.4755], ["O", 0.7333, 0.7106, 0.491], ["O", 0.9266, 0.523, 0.89], ["O", 0.5967, 0.8032, 0.6396], ["O", 0.3444, 0.8611, 0.6964], ["Hf", 0.5223, 0.3771, 0.6303], ["N", 0.4424, 0.5333, 0.6635], ["O", 0.1177, 0.6265, 0.9889], ["O", 0.7246, 0.2097, 0.4961], ["O", 0.7539, 0.4332, 0.96], ["N", 0.2456, 0.2783, 0.8828], ["O", 0.417, 0.0279, 0.7686], ["Hf", 0.4909, 0.9015, 0.5761], ["O", 0.2742, 0.9437, 0.9547], ["O", 0.8869, 0.7524, 0.7815], ["N", 0.8958, 0.8597, 0.4787], ["O", 0.9046, 0.1595, 0.6969], ["O", 0.4766, 0.7735, 0.9454], ["O", 0.0088, 0.6797, 0.7034], ["Al", 0.6168, 0.2855, 0.8292], ["Hf", 0.7362, 0.4532, 0.8953], ["Hf", 0.5347, 0.7, 0.8758], ["O", 0.0751, 0.3456, 0.6593], ["Al", 0.9451, 0.3196, 0.689], ["O", 0.5545, 0.2878, 0.6852], ["Hf", 0.6783, 0.1324, 0.5529], ["Al", 0.1427, 0.6137, 0.5373]]}, "definitions": "The barrier for holes is the channel's valence edge less the insulator's, and that for electrons is the insulator's conduction edge less the channel's. By our own rule, the glass's valence edge passes over one filled level for every 20 anions, which in oxides usually puts it 0.2 to 0.7 eV under the highest, and with nitrogen can put it further. Its conduction edge passes over up to as many empty levels that are spread over fewer than ten atoms.", "run_times": ["r²SCAN and HSE06 on the channel's crystal in our DFT code (8 atoms): 26 s on 16 vCPUs (Intel Xeon).", "melt, quench and vibrations of the glass with PET-MAD, 6 runs (107 atoms): 1,385 to 3,462 s each on 4 vCPUs (AMD EPYC, Intel Xeon).", "r²SCAN relaxation of the glass in our DFT code, 6 runs (107 atoms): 176 to 462 s each on 16 vCPUs (AMD EPYC, Intel Xeon).", "levels of the glass in our DFT code, once with HSE06 and twice with dielectric-dependent PBE0, 6 runs (107 atoms): 370 to 725 s each on 16 vCPUs (AMD EPYC, Intel Xeon).", "melt and quench of the insulator on the channel with PET-MAD, 10 runs (218 atoms): 1,037 to 1,689 s each on 16 vCPUs (AMD EPYC).", "r²SCAN relaxation of the stack in our DFT code, 10 runs (218 atoms): 164 to 442 s each on 16 vCPUs (Intel Xeon)."]}